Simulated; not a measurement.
{"formula": "YSbO3", "space_group": "R3m", "property": "relaxed structure and formation energy", "method": {"name": "r²SCAN", "program": "dft", "known_error": "On oxides and halides in our tests, it missed measured formation enthalpies by 0.07 eV per atom and volumes by 1% on average. Its competing phases and elements may have used any of our builds. Put on one zero, their energies agreed within 0.13 meV per atom in nine of ten, but about one magnetic run in fifty ended in another state."}, "notes": ["A learned potential took the relaxation's first steps, and DFT finished it. No distortion of lower symmetry was looked for, except any that an order of spins or orbitals brings, so the crystal may be unstable against one.", "The values with spin–orbit coupling rest on a further run, with no atom moved. All the others leave it out.", "The hull is built from a list of measured and predicted phases of these elements, in the same method. Most of those were relaxed by a learned potential and then loosely by DFT, which in a few left the potential's cell as it was.", "In our tests the cohesive energies of 22 transition metals missed by 0.4 eV per atom on average, and a compound carries its elements' errors in proportion.", "The formation energy is relative to hcp Y (ferromagnetic in r²SCAN, unlike the real metal; the moments lower that metal by about 40 meV per Y atom), rhombohedral Sb and O₂ molecules.", "The gap in r²SCAN is typically 20 to 30% too narrow, by our tests."], "values": {"formation_energy_eV_per_atom": -2.596, "energy_above_hull_meV_per_atom": 120, "cohesive_energy_eV_per_atom": 5.63, "band_gap_eV": 4.0, "gap_is_direct": false, "least_direct_gap_eV": 4.15, "density_g_per_cm3": 4.84, "volume_Å3_per_atom": 17.74, "magnetic_order": "none", "formation_energy_with_spin_orbit_eV_per_atom": -2.59, "band_gap_with_spin_orbit_eV": 3.98, "least_direct_gap_with_spin_orbit_eV": 4.13, "dimensions_of_bonding": 3, "is_polar": true, "nearest_neighbours_Å": {"Sb–O": 1.98, "Y–O": 2.19}, "neighbours": {"Y": "6 O (3 at 2.19 and 3 at 2.40 Å) [YO₆ octahedron, angles 69 to 107°]", "Sb": "3 O at 1.98 Å [SbO₃ trigonal pyramid]", "O": "1 Sb at 1.98 Å and 2 Y at 2.19 and 2.40 Å"}, "shortest_distances_of_other_pairs_Å": {"Y–Sb": 3.04}, "lowest_mixture_of_other_formulas": [{"formula": "Y3Sb5O12", "space_group": "I-43m", "share_of_atoms": 0.533, "formation_energy_eV_per_atom": -2.414, "structure_is_from": "the Materials Project"}, {"formula": "Y3SbO7", "space_group": "Cmcm", "share_of_atoms": 0.44, "formation_energy_eV_per_atom": -3.247, "structure_is_from": "the Materials Project"}, {"formula": "Sb", "share_of_atoms": 0.027}], "energy_above_that_mixture_meV_per_atom": 120}, "structure": {"cell": {"a": 6.221, "c": 7.939}, "sites": [["Y", "3a", 0, 0, 0], ["Sb", "3a", 0, 0, 0.3834], ["O", "9b", 0.1884, 0.8116, 0.8962]], "relaxed_in": "r²SCAN", "before_relaxation": {"source": "a calculated one from the Alexandria database", "space_group": "R3m", "cell": {"a": 6.261, "c": 8.124}, "sites": [["Y", "3a", 0, 0, 0], ["Sb", "3a", 0, 0, 0.379], ["O", "9b", 0.1874, 0.8126, 0.893]]}}, "notes_on_the_results": {"notes": ["Through its 6 O, Y shares a face with 1 Sb, and corners with 6 Y (Y–O–Y 153°) and 3 Sb. Through its 3 O, Sb shares a face with 1 Y, and corners with 3 Y.", "Another structure of this formula, one from the Materials Project in space group P6_3cm, lies 170 meV per atom above the crystal.", "No moments survive from a start with parallel spins.", "The band gap is indirect, from a point near k = (0.34, 0.32, 0.47) to the zone-boundary point k = (0.5, 0, 0.5). The least direct gap lies at the zone-boundary point k = (0.5, 0, 0.5). Here k is in the reciprocal axes of the conventional cell."]}, "run_times": {"relaxation_and_ground_state": ["The learned potential PET-MAD, first guess at the structure, which DFT may not use (5 atoms): 14 s on 4 vCPUs (AMD EPYC).", "r²SCAN single point, 3 runs (5 atoms): from 5 s (80 k-points) to 9 s (500 k-points) on 4 vCPUs (AMD EPYC), summing to 22 s.", "r²SCAN relaxation (5 atoms, 108 k-points, 6 steps): 9 s on 4 vCPUs (AMD EPYC).", "r²SCAN single point with band energies, 3 runs (5 atoms, 108 k-points): from 7 s (bands at 42 k-points) to 9 s (bands at 103 k-points) on 4 vCPUs (AMD EPYC), summing to 23 s.", "r²SCAN+SOC single point with band energies (5 atoms, 80 k-points, bands at 10 k-points): 9 s on 4 vCPUs (AMD EPYC).", "Together these used 5.1 vCPU-minutes."]}}